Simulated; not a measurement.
{"formula": "CaZnSnO4", "space_group": "Imma", "property": "orbital make-up of the electronic states", "method": {"name": "r²SCAN, with Löwdin's projections of the states", "program": "our DFT code", "known_error": "In our tests on 61 crystals, our DFT code and VASP agreed within 0.05 eV on a centre and 1 point on a share nine times in ten, but another choice of orbitals often changes a share by 10 to 60% of itself, and typically moves a centre by 0.1 eV, or by 0.3 for an early metal's d and 0.7 for a metal's p."}, "notes": ["Our DFT code projects the states on free atoms' orbitals, made orthogonal by Löwdin's method, and our own script averages over energy, so counts and shares are approximate.", "A shell's centre is the mean energy of the middle 80% of its filled states, over all its element's atoms, and its marks are the means around their 10% and 90% points. Its count includes its share of the bonds, so a formally empty shell has one too.", "What a shell has below the lowest energy that is counted, as in the 2s bands of N, O and F, is left out, so its count can be short.", "In our tests against measurement (in arXiv:1505.05245 and arXiv:2007.11150), r²SCAN put the d states of Zn and Cd 1.6 to 3.2 eV too high.", "Energies are from the valence-band top, and states are counted down to −12 eV, or −17 for Zn 3d and Sn 5s. A shell may have gaps between its marks, so its centre is a mean and needn't be a level. Weight in a distant band can pull a mark far out, and the centre too.", "The shares of the highest filled and the lowest empty state are means over any states that are degenerate with them. Those within 0.3 eV can differ, since a flatter band nearby can outweigh that state.", "The empty d shell of Ca is projected on for the shares, and not for the counts.", "The d shell of Ca is wide enough to take in part of the neighbours' states, so its weight in the filled states can be too high.", "These states are calculated without spin–orbit coupling, which would split Sn 5p.", "The remaining notes are on the crystal's structure and ground state.", "The gap of an oxide of Zn, Cd, In or tetravalent Sn in r²SCAN is often half the real one."], "caution": "Some of these results are doubtful; see the notes after them.", "values": {"filled_shells": {"Zn 3d": {"electrons_per_atom": 10.0, "centre_eV": -4.38, "lower_mark_eV": -5.1, "upper_mark_eV": -2.5}, "Sn 5s": {"electrons_per_atom": 0.7, "centre_eV": -6.49, "lower_mark_eV": -8.4, "upper_mark_eV": -5.3}, "Sn 5p": {"electrons_per_atom": 0.9, "centre_eV": -4.01, "lower_mark_eV": -5.2, "upper_mark_eV": -2.4}, "O 2p": {"electrons_per_atom": 5.2, "centre_eV": -2.47, "lower_mark_eV": -5.1, "upper_mark_eV": -0.7}}, "shares_within_0.3_eV_of_the_valence_band_top_percent": {"O 2p": 80, "Zn 3d": 16, "Ca 3d": 1, "the rest": 2}, "shares_within_0.3_eV_of_the_conduction_band_bottom_percent": {"Sn 5s": 16, "O 2p": 11, "Ca 3d": 1, "Zn 3d": 1, "the rest": 71}, "shares_of_the_highest_filled_state_percent": {"O 2p": 82, "Zn 3d": 16, "Ca 3d": 1, "the rest": 1}, "shares_of_the_lowest_empty_state_percent": {"Sn 5s": 16, "O 2p": 8, "Ca 3d": 1, "Zn 3d": 1, "the rest": 75}}, "structure": {"cell": {"a": 6.351, "b": 6.358, "c": 9.149}, "sites": [["Ca", "4e", 0, 0.25, 0.6369], ["Zn", "4c", 0.25, 0.25, 0.25], ["Sn", "4a", 0, 0, 0], ["O", "8h", 0, 0.0308, 0.2229], ["O", "8i", 0.2169, 0.25, 0.0046]], "relaxed_in": "r²SCAN", "starting_structure": "a calculated one from the Alexandria database"}, "ground_state": {"method": "r²SCAN", "program": "our DFT code", "energy_above_hull_meV_per_atom": 94, "magnetic_order": "none"}, "notes_on_the_results": {"notes": ["The rest of the states lies in shells that aren't named, such as most elements' outer s, or in no orbital, as between the atoms. At the conduction-band bottom it is so large that the named shells are a poor description. Most metals' empty p shells aren't projected on, so their neighbours' counts and shares take in part of that weight."]}, "run_times": {"this_property": ["Our DFT code, r²SCAN single point with density of states, 2 runs (14 atoms, 6×6×6 k-mesh, 12×12×12 k-mesh for the density of states): 21 to 24 s each on 16 vCPUs (AMD EPYC).", "Of these, the runs added for the analysis of the shells (methods run: r²SCAN) used 6.4 vCPU-minutes.", "Of these, the runs added for the analysis of the band edges (methods run: r²SCAN) used 5.6 vCPU-minutes.", "A calculation may also rest on runs that weren't added for it."]}}